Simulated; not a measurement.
{"formula": "ReOs3", "space_group": "P6_3/mmc", "property": "optical response and colour of a metal", "method": {"name": "r²SCAN", "program": "dft", "known_error": "In our tests on 21 metals, its reflectance near 633 nm missed the measured one by 4 percentage points in the median, but by 19 to 28 in copper, TiN and AuAl₂, and in an earlier test by 38 in VN."}, "notes": ["The spectrum is that of independent particles, without local fields or spin–orbit coupling. The free electrons' damping isn't calculated, but taken as 0.1 eV. The transitions between bands are smeared by 0.1 eV, and their lifetimes, which would smooth peaks and dips, are left out.", "A reflectance is a flat surface's at normal incidence, and the colour is that of its mirror reflection in daylight. They and ε are means over polarisations. The film is free-standing and has that mean ε, and the sunlight is AM1.5G. The sphere is far smaller than the wavelength, and a value for a range is a mean over photon energy.", "The lowest plasmon is taken as the first energy at which ε₁ rises through zero with an ε₂ under 2, or under 5 if that zero is sharp."], "values": {"unscreened_plasma_energy_of_free_electrons_eV": 5.84, "least_unscreened_plasma_energy_over_polarisations_eV": 4.55, "polarisation_of_plasmon_and_onset": "along c", "lowest_plasmon_eV": null, "interband_onset_eV": null, "reflectance_percent": {"450 nm": 58, "550 nm": 51, "633 nm": 50, "650 nm": 49}, "permittivity_at_633_nm": {"ε1": 9.0, "ε2": 15}, "interband_ε2": {"0.5 eV": 161, "0.75 eV": 51, "1 eV": 27, "1.25 eV": 22, "1.5 eV": 16, "2 eV": 14, "3 eV": 48, "5 eV": 18}, "colour_CIELAB": {"L*": 77, "a*": 1, "b*": -7, "C*": 7}, "sunlight_absorbed_by_an_opaque_piece_percent": 38, "daylight_through_a_10_nm_film_percent": 23, "width_of_hyperbolic_range_eV": 0.0, "absorption_of_a_small_sphere_in_water_um2_per_um3": {"400 to 700 nm": 5.4, "700 to 1350 nm": 5.9}, "mean_interband_ε2_from_800_to_2500_nm": 43}, "structure": {"cell": {"a": 5.493, "c": 4.333}, "sites": [["Re", "2c", "1/3", "2/3", 0.25], ["Os", "6h", 0.8327, 0.6654, 0.25]], "relaxed_in": "r²SCAN", "starting_structure": "a calculated one from the Materials Project"}, "ground_state": {"method": "r²SCAN", "program": "dft", "energy_above_hull_meV_per_atom": 0, "magnetic_order": "none"}, "notes_on_the_results": {"notes": ["The free electrons' plasma energy is 5.84 eV (4.6 across c and 7.8 along c). The plasmon is given for light polarised along c, where the crystal conducts best. That polarisation's ε₁ first rises through zero at 2.24 eV, but with an ε₂ of 19 that is too damped to count as a plasmon. That polarisation has no plasmon up to 24 eV.", "Up to 8 eV, the mean ε₂ of the transitions between bands has a local peak of 51 at 3.1 eV. For light polarised along c, the ε₂ of the transitions between bands is already over 1 at 0.3 eV, the lowest energy that is looked at, so no onset is given.", "At 633 nm, by axis, ε is 18 + 9.3i across c and −9.8 + 25i along c. Depending on the polarisation, it reflects 42% across c and 65% along c, a contrast of 23 points.", "Between 0.5 and 5 eV, a small sphere of it in water absorbs with its most prominent peak at 1.50 eV, where its cross-section for each volume is 12 μm² per μm³ and ε is −1.1 + 10i for the polarisation that absorbs most. By 5 eV that cross-section has risen further, to 24. The sphere's plasmon needs ε₁ near −3.5 and a small ε₂.", "From 1.52 eV to 2.23 eV, ε₁ is negative for one polarisation and positive for another, and that is the widest of several such stretches. But to count as hyperbolic it has to be larger in size than ε₂ in both, and no such range is 0.05 eV wide. Within that stretch it comes nearest at 1.92 eV, where ε is 17 + 9.1i across c and −11 + 27i along c."]}, "run_times": {"this_property": ["r²SCAN single point with independent-particle optics (8 atoms, 640 k-points, 140 bands, k·p interpolation between the k-points): 79 s on 4 vCPUs (Intel Xeon)."]}}